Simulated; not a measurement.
{"material": "amorphous Zn₅₈Si₃₀W₁₂ oxide", "nominal_atomic_percent": {"O": 60.63, "Si": 11.81, "W": 4.72, "Zn": 22.83}, "how_its_cells_were_made": "The learned potential PET-MAD-S 1.6 cooled 6 melts of about 101 atoms (starting temperature 3500 to 4000 K) at 78 to 87 K/ps, with its pressure corrected to DFT's, to 45% of their starting temperature, and then to 300 K in a few ps. VASP, in r²SCAN+rVV10 without spin, then relaxed each glass's atoms and volume at 0 K. Springs kept the hot anions from pairing. So fast a quench leaves more disorder than a real glass has, and the composition may really crystallise or unmix.", "cell": "Number 4 of 6. One cell's values scatter about the glass's.", "atoms_in_the_cell": {"O": 62, "Si": 12, "W": 5, "Zn": 23}, "structure": {"method": "A learned potential's quench, last relaxed in r²SCAN+rVV10 by our DFT code.", "cubic_cell_side_angstrom": 11.125, "positions_angstrom": {"O": [[8.16, 0.98, 5.67], [5.69, 10.12, 0.36], [1.87, 6.08, 3.63], [9.01, 2.26, 2.67], [3.05, 9.36, 4.51], [1.27, 1.16, 10.65], [8.08, 2.5, 8.11], [3.76, 1.91, 0.93], [7.26, 0.13, 9.71], [8.21, 9.41, 5.08], [7.95, 8.81, 10.69], [2.56, 8.74, 9.89], [8.57, 7.13, 2.7], [9.7, 11.08, 3.71], [9.58, 6.8, 5.26], [6.6, 10.38, 7.1], [10.57, 4.82, 1.56], [9.85, 4.46, 7.35], [1.53, 6.39, 9.23], [0.02, 9.09, 10.89], [10.04, 10.6, 8.97], [6.98, 1.46, 1.28], [7.41, 7.07, 7.69], [0.65, 3.25, 8.96], [2.19, 3.77, 1.83], [2.74, 1.57, 8.49], [9.96, 7.7, 8.05], [5.68, 3.5, 9.47], [7.63, 3.96, 1.24], [1.9, 10.1, 1.45], [4.18, 6.73, 9.3], [9.62, 2.34, 10.31], [5.58, 2.08, 6.86], [6.07, 4.84, 7.0], [3.95, 10.41, 7.87], [9.08, 4.66, 9.63], [6.42, 2.78, 3.47], [5.31, 0.2, 4.76], [1.23, 10.74, 7.7], [2.87, 0.62, 5.94], [9.62, 0.22, 1.05], [3.06, 3.62, 4.71], [10.16, 10.45, 6.28], [2.78, 1.11, 3.32], [1.45, 7.13, 1.09], [6.16, 8.38, 2.23], [5.07, 8.29, 6.74], [2.69, 3.44, 10.34], [8.71, 4.7, 4.15], [2.35, 7.95, 7.43], [3.85, 8.21, 0.99], [5.79, 9.07, 9.17], [0.46, 3.93, 4.49], [6.43, 6.39, 10.95], [3.81, 6.18, 5.52], [7.0, 6.8, 4.65], [4.46, 4.64, 0.75], [3.44, 4.08, 7.58], [0.37, 1.53, 2.44], [10.51, 1.6, 7.59], [1.17, 5.54, 6.5], [4.45, 10.46, 2.47]], "Si": [[1.8, 2.28, 9.63], [2.76, 7.41, 8.92], [9.0, 10.83, 5.16], [4.97, 9.22, 1.57], [3.33, 3.47, 0.74], [5.36, 9.6, 7.64], [7.44, 2.69, 2.27], [6.75, 9.84, 10.26], [10.0, 0.93, 2.46], [10.77, 11.12, 7.62], [2.71, 0.26, 7.52], [8.47, 6.3, 4.11]], "W": [[3.62, 11.05, 4.36], [9.69, 3.05, 8.56], [1.68, 8.71, 0.39], [5.14, 3.58, 7.77], [2.36, 5.19, 5.06]], "Zn": [[8.25, 1.13, 10.99], [7.55, 7.32, 1.1], [1.77, 4.72, 8.34], [6.0, 6.62, 6.24], [6.16, 7.06, 9.13], [0.54, 7.18, 7.5], [10.33, 4.95, 5.57], [1.17, 5.42, 1.9], [7.29, 0.85, 7.66], [2.0, 0.94, 1.41], [3.38, 8.06, 5.83], [7.24, 8.57, 3.74], [4.44, 6.52, 0.22], [1.64, 2.73, 3.51], [9.6, 8.78, 9.61], [10.15, 3.9, 3.14], [8.87, 6.0, 8.31], [8.7, 8.1, 6.49], [9.41, 4.23, 0.3], [5.22, 0.87, 1.45], [6.28, 4.42, 11.09], [6.51, 1.77, 5.04], [10.81, 0.09, 10.67]]}}, "density": {"method": "The volume that VASP's r²SCAN+rVV10 gave after the learned potential's quench.", "known_error": "It was 4% from the measured density (root mean square) in 45 oxide glasses and dense films.", "g_per_cm3": 4.52}, "thermal_conductivity": {"method": "Calculated by the harmonic theory of Allen and Feldman, in r²SCAN+rVV10 without spin, by our plane-wave PAW DFT code. That relaxed the cell's atoms again at its volume, to 0.003 eV/Å, and found its force constants by perturbation theory, at 500 eV and Γ. They were interpolated to 4×4×4 wavevectors, with the long-ranged forces of the Born charges. A mode's diffusivity sums its couplings to the others by the heat flux, and we gave that sum's delta function a Gaussian's standard deviation of 1.1 meV, which is four spacings of the lower half of the modes. The modes have Bose–Einstein statistics, and the structure is frozen at every temperature. Anharmonicity, the long free paths of sound waves, any electrons' heat and a film's interfaces are left out.", "known_error": "It usually reads low, and it failed its check on films. For about 55 bulk oxide glasses at room temperature, it gave a median 0.8 of the measured value, and 0.65 to 1.1 for eight in ten. About a quarter of those were measured as diffusivities, which we multiplied by our own heat capacities. For 19 oxide and nitride films the median was 0.8 too, but that range was 0.5 to 1.6, and it predicted the changes between one laboratory's films no better than assuming none. In–Zn and In–Ga–Zn oxides read 0.45 to 0.75, and no oxide of Hf or Zr could be checked. Other temperatures are nearly unchecked, and the cold values can be much lower still, as Si₃N₄'s was at 100 K.", "at_300_k_w_per_m_k": 0.587, "along_x_y_and_z_at_300_k_w_per_m_k": [0.576, 0.543, 0.641], "by_temperature_w_per_m_k": {"100 K": 0.361, "150 K": 0.457, "200 K": 0.516, "250 K": 0.557, "300 K": 0.587, "400 K": 0.627, "500 K": 0.651, "600 K": 0.667}}, "dielectric_response": {"method": "Perturbation theory in r²SCAN+rVV10 by our DFT code, on a shifted 2×2×2 mesh, with the ions' part from the harmonic modes at Γ. One soft mode can dominate that part in a cell.", "known_error": "These weren't themselves checked against measurements. In 356 oxide cells both constants were a median 2% above those of a method in VASP, whose static constant erred by about 25% against measured oxides. That one was 1.6 to 1.8 times too high for five of nine films with much La or Zr, and only 0.4 to 0.6 of the four highest measured constants, those of Nb₂O₅, SrTa₂O₆, LaLuO₃ and a bismuth borate.", "electronic_dielectric_constant": 3.12, "static_dielectric_constant": 8.95, "mean_born_charges_e": {"O": -1.82, "Si": 3.29, "W": 4.83, "Zn": 2.14}}, "run_times": ["r²SCAN+rVV10 relaxation, perturbation theory with a field and Allen–Feldman sums in our DFT code (102 atoms): 559 s on 16 vCPUs (AMD EPYC)."]}